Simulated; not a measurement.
{"series": "W(CH3)* → W* + CH3*, on the clean faces of conductors", "what_changes": "the face", "about": "These values are gathered from the members' own records, and the series may have further members that aren't given here. A pair of members is compared in the methods that have both. The methods disagree on it if two put it in opposite orders, each by more than any stated margin, and it's otherwise too close to tell if one is within that margin. Signs are counted likewise. A percentage is null where the mean size is within the margin. Agreement between methods doesn't show that they're right.", "quantities": [{"quantity": "the reaction's energy, in eV", "methods_and_checks": ["Plane-wave PAW DFT. rev-vdW-DF2 made the structures and vibrations, from starts that learned potentials proposed, and r²SCAN+rVV10, optB88-vdW and RPBE are single points on those structures. optB88-vdW is close kin to rev-vdW-DF2, so their agreement shows little, and RPBE has no dispersion, so it binds large fragments too weakly. A star marks what is adsorbed. Each fragment is alone in its cell on a clean face, where a film that grows is crowded and rough. Energies are electronic, with no zero-point energy unless they say so. Against 9 binding energies of H, O and small molecules on Ru, Rh and Ir, derived from measurements, the mean absolute error was 0.33 eV (29% of the mean size) in rev-vdW-DF2, 0.49 (43%) in r²SCAN+rVV10, 0.33 (29%) in optB88-vdW and 0.29 (25%) in RPBE. In rev-vdW-DF2, all of them were too strong. RPBE's error is mostly that of NH₃ and two alkanes, which it binds too weakly or not at all. In rev-vdW-DF2, 7 differences between them of over 0.2 eV (0.61 on average) were 25% off, and 100% had the right sign. So rev-vdW-DF2 missed our pass mark (0.2 eV and 25%, with differences under 50% off and 85% right in sign). Trends between faces are barely tested. No measured case had a halogen, a precursor or a large ligand, or was on Mo or a compound. In all 26 whole reactions that were checked against tabulated enthalpies (of metal halides, carbonyls and RuO₄), all four methods put the way from the gaseous precursor to the film too far uphill, by a mean 1.6 to 1.9 eV a molecule (47% to 57% of the mean size). Their spread doesn't show this error, and how it's shared among the steps is unknown."], "members": [{"member": "W(110)", "rev-vdW-DF2": -0.37, "r²SCAN+rVV10": -0.42, "optB88-vdW": -0.25, "RPBE": -0.01}, {"member": "tetragonal WSi₂(112)", "rev-vdW-DF2": 0.03, "r²SCAN+rVV10": 0.04, "optB88-vdW": 0.02, "RPBE": 0.09}]}, {"quantity": "the barrier, as the rise from the reactants to the highest of them, the top and the products, in eV"}]}